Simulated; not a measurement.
{"formula": "Ba5Ta4O15", "space_group": "P-3m1", "property": "relaxed structure and ground state", "method": {"name": "r²SCAN+D4", "program": "dft", "in_general": "The crystal is relaxed with density functional theory in a plane-wave PAW code, using r²SCAN+D4, with spin. That is r²SCAN, a meta-GGA functional, with the D4 correction for dispersion forces. DFT starts from a learned potential's guess (PET-MAD or PET-OMat) where that lies near the starting structure, and from the starting structure too where the guess goes far. A few collinear magnetic orders are tried wherever a moment survives, and the relaxation keeps the starting symmetry unless such an order lowers it. All this is at 0 K, for perfectly ordered crystals, without zero-point energy, spin–orbit coupling or a Hubbard U. D4 adds an attraction between pairs of atoms, whose strength goes by their elements, their numbers of neighbours and their estimated charges, and a term for triples. For many elements the pairs' strength can change abruptly with the number of neighbours, which put steps of up to 40 meV per atom in the energies of their measured crystals as we scaled the cells. Such steps turned up with Be, Na, Mg, K, Ca, Cr, Mn, Fe, Co, Ni, Rb, Sr, Tc, Ru, Pd, In, Sn, Cs, Ba, Eu, Re, Os, Tl and Pb, though seldom with some of them. Smaller ones, of up to about 7 meV per atom, also turned up with some of the other elements, most often Mo and W."}, "notes": ["The dispersion term of r²SCAN+D4 can change abruptly with an atom's number of neighbours. As we scaled measured crystals' cells, this put steps of up to 10 meV per atom in the energies of some with Ba. We didn't check this crystal or its elements' references for such a step. One could make its cell and energy wrong."], "structure": {"cell": {"a": 5.789, "c": 11.819}, "sites": [["Ba", "1a", 0, 0, 0], ["Ba", "2d", "1/3", "2/3", 0.2116], ["Ba", "2d", "1/3", "2/3", 0.568], ["Ta", "2c", 0, 0, 0.3141], ["Ta", "2d", "1/3", "2/3", 0.8961], ["O", "3e", 0.5, 0, 0], ["O", "6i", 0.1636, 0.8364, 0.3863], ["O", "6i", 0.1687, 0.8313, 0.8091]], "relaxed_in": "r²SCAN+D4", "starting_structure": "a measured one from the Crystallography Open Database", "before_relaxation": {"space_group": "P-3m1", "cell": {"a": 5.789, "c": 11.82}, "sites": [["Ba", "1a", 0, 0, 0], ["Ba", "2d", "1/3", "2/3", 0.2128], ["Ba", "2d", "1/3", "2/3", 0.5696], ["Ta", "2c", 0, 0, 0.3141], ["Ta", "2d", "1/3", "2/3", 0.8971], ["O", "3e", 0.5, 0, 0], ["O", "6i", 0.1641, 0.8359, 0.3841], ["O", "6i", 0.1679, 0.8321, 0.8078]]}}, "values": {"volume_Å3_per_atom": 14.29, "density_g_per_cm3": 7.99, "formation_energy_eV_per_atom": -3.361, "band_gap_eV": 3.62, "least_direct_gap_eV": 3.64, "magnetic_order": "none"}, "measured": ["Measured at 298 K: a = 5.789 Å and c = 11.820 Å (Hojamberdiev et al., Dalton Transactions, 2016; COD 7039792). The relaxed volume is the same. In the measured cell, the relaxed fractional coordinates put every atom within 0.03 Å of its measured place."], "notes_on_the_results": {"notes": ["Relaxed Ba₅Ta₄O₁₅: space group P-3m1, 24 atoms in the primitive cell, 14.29 Å³ per atom, 7.99 g/cm³", "Neighbours: Ba1 and Ba2 have 12 O at 2.68 to 3.01 Å [BaO₁₂ cuboctahedron]. Ba3 has 12 O (3 at 2.74, 6 at 2.94 and 3 at 3.29 Å) [BaO₁₂ anticuboctahedron]. Ta1 has 6 O (3 at 1.85 and 3 at 2.23 Å) [TaO₆ octahedron, uneven bonds, angles 82 to 100°]. Ta2 has 6 O (3 at 1.94 and 3 at 2.07 Å) [TaO₆ octahedron, angles 88 to 95°]. O1 has 2 Ta at 2.07 Å (180° apart) and 4 Ba (2 at 2.89 and 2 at 3.01 Å). O2 has 1 Ta at 1.85 Å and 4 Ba (1 at 2.68, 1 at 2.74 and 2 at 2.94 Å). O3 has 2 Ta at 1.94 and 2.23 Å (171° apart) and 4 Ba (1 at 2.82, 2 at 2.90 and 1 at 3.29 Å). The shortest Ba–Ta distance is 3.56 Å and Ba–Ba 3.71 Å.", "Formation energy: −3.361 eV per atom, from bcc Ba (space group Im-3m), bcc Ta (space group Im-3m) and O₂ molecules.", "Magnetism: no moments survive from a start with parallel spins.", "Band gap (r²SCAN+D4): 3.62 eV, indirect, from A to Γ. At their nearest, the two edges' k-points lie 0.27 Å⁻¹ apart. The least direct gap is 3.64 eV, at A."]}, "run_times": {"this_calculation": ["r²SCAN+D4 single point (24 atoms, 36 k-points, spin-polarised): 33 s on 4 vCPUs (Intel Xeon).", "r²SCAN+D4 single point (24 atoms, 196 k-points): 7 s on 16 vCPUs (AMD EPYC).", "r²SCAN+D4 relaxation (24 atoms, 36 k-points, 8 steps): 7 s on 16 vCPUs (AMD EPYC).", "r²SCAN+D4 single point with band energies (24 atoms, 36 k-points, bands at 46 k-points): 7 s on 16 vCPUs (AMD EPYC).", "r²SCAN+D4 single point with band energies (24 atoms, 36 k-points, bands at 9 k-points): 7 s on 4 vCPUs (AMD EPYC).", "Together these used 8.3 vCPU-minutes."]}}